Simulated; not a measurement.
{"property": "adsorption energy", "adsorbate": "Cl", "adsorbate_name": "chlorine atom", "adsorbate_formula": "Cl", "surface": "bare amorphous HfO₂", "series": ["Adsorption of single atoms on bare amorphous HfO₂, changing the element", "Adsorption of Cl on bare HfO₂, changing its form and face", "Adsorption of Cl on amorphous HfO₂, changing how the surface is ended"], "definition": "The energy of the slab with one adsorbate, less those of the relaxed clean slab and the free adsorbate, so that a negative one means binding. It has no zero-point, thermal or spin–orbit term.", "method": "Plane-wave PAW DFT, with a dipole correction and Gaussian smearing of 0.01 eV, extrapolated to none. r²SCAN+rVV10 relaxed the slabs at a cutoff of 570 eV with the Γ point. rev-vdW-DF2, RPBE-D3, HSE06-D3 and ωB97M-V are self-consistent single points on those structures, at 510 eV (570 for ωB97M-V). D3 is the dftd3 library's, with zero damping for RPBE and Becke–Johnson damping for HSE06. The free adsorbate is in a box, at Γ. The DFT code's cutoffs are the middle of a smooth edge, and its single points have its search for lower electronic states. Its runs with the adsorbate are spin-polarised, with the total moment held.", "slab": "The slab was cut from a glass that the learned potential PET-MAD-S 1.6 quenched from the melt, and that r²SCAN+rVV10 relaxed to zero stress. Its lower part is held, and carries three split water molecules. That potential placed the water, and annealed the slab, and r²SCAN+rVV10 then chose among several forms. Its cell has 59 O, 28 Hf and 6 H, and one adsorbate on one side, which is 0.84 per nm².", "search": "The learned potential PET-MAD with D3 proposed poses from 64 starts and 8 further moves. DFT took a few steps in 10 trials, and went on to relax 2. The search didn't look for reactions with the surface or for sites beneath it, which may lie lower. Starts were put in contact, so a barrier may lie between the gas and a structure here.", "known_errors": "Against 25 measured energies of small molecules on bare MgO, TiO₂ and ZnO, r²SCAN+rVV10 passed our check. It missed them by 0.12 eV on average (20% of their mean), always binding too strongly, and changes between like cases by 0.08 eV (23%). The other methods' errors in the energies were 9% in rev-vdW-DF2, 17% in RPBE-D3, 24% in HSE06-D3 and 19% in ωB97M-V. None of those adsorbates had Cl, so this case counts as unchecked. In 76 adsorptions of molecules on silicon and, less often, its oxide and nitride, mostly weak ones, the mean differences from our values corrected to CCSD(T) were 8% (0.05 eV) for r²SCAN+rVV10, 10% for rev-vdW-DF2, 12% for ωB97M-V, 15% for RPBE-D3 and 17% for HSE06-D3. In 70 random cases, two searches that were at least as thorough as this one differed by over 0.05 eV in five (by up to 1.2 eV, or about 50%), and in a sixth only one of them found a minimum with the molecule whole. So a lower structure is missed in a few per cent or more. In 25 cases, 1.3 to 2 times the area moved the energy by 0.02 eV on average (1%), and 0.19 at most. In 27 cases on nine crystalline faces, a slab half as thick again moved it by 0.01 eV on average (1%) and 0.08 at most, but on rutile TiO₂(110) the thickness moved it by up to 0.3 eV (12%). ", "notes": ["This is one patch of 1.2 nm² of one glass, whose sites differ from each other and from other patches'."], "adsorption_energy_eV": {"r²SCAN+rVV10": -1.86, "rev-vdW-DF2": -1.74, "RPBE-D3": -1.52, "HSE06-D3": -1.71, "ωB97M-V": -1.49}, "the_same_from_half_of_Cl2_eV": {"r²SCAN+rVV10": -0.55, "rev-vdW-DF2": -0.32, "RPBE-D3": -0.22, "HSE06-D3": -0.39, "ωB97M-V": -0.24}, "in_r²SCAN+rVV10": {"geometry": {"about": "A bond here is a distance within 0.4 Å of the sum of two covalent radii, or 0.3 Å with H.", "binding": "It is bonded to 1 Hf of the surface.", "bonds_to_the_surface": {"adsorbate Cl to surface Hf (which had bonds to 6 O)": {"ang": [2.52], "bond_index_ICOBI": [0.59]}}, "height_of_its_lowest_Cl_over_the_outermost_O_ang": 0.29, "largest_move_in_the_slab_but_for_H_ang": {"O": 0.39}, "shortest_distance_to_its_periodic_images_ang": 10.82}, "parts_of_the_energy_eV": {"straining_the_slab": 0.74, "joining_the_two_in_those_shapes": -2.6}, "rVV10's_term_within_the_whole_eV": -0.16, "bader_charges_e": {"net_on_the_adsorbate's_atoms": -0.46, "at_its_closest_bonds_before_and_after": {"surface Hf (which had bonds to 6 O)": [2.65, 2.65]}}, "shift_of_the_vacuum_level_on_adsorption_eV": 0.13, "moments_muB": {"free_adsorbate": 1.0, "clean_slab": 0.0, "slab_with_the_adsorbate": 1.0, "of_which_on_the_adsorbate_by_hirshfeld": 0.33, "largest_on_an_atom_of_the_slab": {"O": 0.58}}, "vibrations": {"about": "Harmonic and unscaled. The slab is fixed but for atoms bonded to the adsorbate (unless 6.5 or more times as heavy as their partner), so some modes are partly the slab's. The zero-point change is with all of it fixed. The adsorbed list has only modes with over 12% of their kinetic energy on the adsorbate. Modes against the surface are rough, and those under 100 cm⁻¹ aren't listed.", "adsorbed_per_cm": [257], "change_of_zero_point_energy_on_adsorption_eV": 0.03}, "other_relaxed_structures": [{"binding": "It is bonded to 2 Hf of the surface. Within the slab 1 Hf–O bond formed.", "closest_bonds": ["adsorbate Cl to surface Hf (which had bonds to 6 O), 2.66 Å", "adsorbate Cl to surface Hf (which had bonds to 5 O), 2.73 Å"], "energy_from_the_same_zero_eV": -1.46}], "structure": {"about": "In Å, from the slab's nearest atom, with z along the outward normal.", "cell_ang": [[11.045, 0.0, 0.0], [-0.301, 10.819, 0.0], [0.0, 0.0, 28.0]], "adsorbate": ["Cl -2.38 0.02 0.29"], "nearest_atoms_of_the_slab": ["O 0.00 0.00 0.00", "Hf -2.98 0.26 -2.15", "O -3.89 2.06 -1.54", "O -1.07 0.08 -2.60", "O -3.31 -1.75 -2.24", "Hf 0.09 -1.85 -1.00", "O -1.40 -3.13 -0.66", "O -1.29 2.62 -1.70", "Hf 0.26 1.39 -1.52", "O -4.93 0.16 -3.08"]}}, "orbital_levels_from_the_vacuum_eV": {"about": "A thin slab's edges differ from a thick crystal's, and may be those of either face. An empty level within 1.2 eV of the vacuum is left out.", "r²SCAN+rVV10": {"clean_slab_over_the_whole_zone": {"highest_filled": -7.07, "lowest_empty": -2.8}, "free_adsorbate": {"highest_filled": -8.41, "lowest_empty": -7.13}, "with_the_adsorbate_on_the_mesh": {"highest_filled": -7.24, "lowest_empty": -5.88, "shares_of_those_on_the_adsorbate": [0.0, 0.33]}}, "HSE06": {"clean_slab_over_the_whole_zone": {"highest_filled": -7.76, "lowest_empty": -2.43}, "free_adsorbate": {"highest_filled": -9.18, "lowest_empty": -6.64}, "with_the_adsorbate_on_the_mesh": {"highest_filled": -7.94, "lowest_empty": -5.39, "shares_of_those_on_the_adsorbate": [0.0, 0.32]}}}, "runs_below": "They are those on the slab with its adsorbate, and any that ran out of memory. The references' had like inputs, and are left out with their warnings. The first steps were stopped after six on purpose, which the DFT code can call a failure.", "run_times": ["search for poses with the learned potential PET-MAD-S 1.6.0 and D3 (94 atoms): 395 s on 16 vCPUs (Intel Xeon).", "r²SCAN+rVV10 first steps from several poses in the DFT code, 3 runs (94 atoms): 494 to 1,455 s each on 8 vCPUs (AMD EPYC).", "r²SCAN+rVV10 relaxation, 2 runs (94 atoms): 175 to 222 s each on 8 vCPUs (AMD EPYC).", "r²SCAN+rVV10 forces at displaced structures, for vibrations, in the DFT code (94 atoms): 720 s on 8 vCPUs (AMD EPYC).", "r²SCAN+rVV10 single point, 2 runs (94 atoms): 200 to 404 s each on 8 vCPUs (AMD EPYC).", "rev-vdW-DF2 and RPBE single points (94 atoms): 254 s on 8 vCPUs (AMD EPYC).", "HSE06 single point (94 atoms): 22 s on one H200.", "ωB97M-V single point (94 atoms): 80 s on one H200."]}